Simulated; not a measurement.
{"title": "Infrared bands before and after a step. Ligand exchange on a hydrogen-ended face, on Si₀.₅Ge₀.₅(100)-(2×1), with one H on each dimer atom: HfCl₄ binds at Si–H and loses Cl as HCl", "sort": "ligand exchange on a hydrogen-ended face", "process": "Steps of this sort occur in a precursor's half-cycle of atomic layer deposition. These molecules and this surface are one of many combinations that were calculated for comparison, and need not be a working process.", "equation": "Si–H* + HfCl₄ → Si–HfCl₃* + HCl", "notation": "A star marks what is bound to the surface.", "surface": "Si₀.₅Ge₀.₅(100)-(2×1), with one H on each dimer atom", "molecules": ["HfCl₄, hafnium tetrachloride", "HCl, hydrogen chloride"], "series": [{"series": "on several surfaces: HfCl₄ binds at X–H and loses Cl as HCl", "what_changes": "the surface", "here": "Si₀.₅Ge₀.₅(100)-(2×1), with one H on each dimer atom"}, {"series": "on Si₀.₅Ge₀.₅(100)-(2×1), with one H on each dimer atom: MCl₄ binds at Si–H and loses Cl as HCl", "what_changes": "the central atom M", "here": "Hf"}, {"series": "on Si₀.₅Ge₀.₅(100)-(2×1), with one H on each dimer atom: HfL₄ binds at Si–H and loses L as HL", "what_changes": "the ligand L", "here": "Cl"}], "method": {"structures": "The slab was cut from the bulk crystal, with 7 atomic layers and an H-capped back. The lowest 2 layers and their H are held. The cell has r²SCAN+rVV10's own lattice constants. The alloy is one random arrangement, with each layer half Ge and every dimer Si–Ge, whereas Ge gathers at a real face. A learned potential (or in a few steps a rule) proposed the step's product, and r²SCAN+rVV10 in our DFT code relaxed it and the surface before the step. Lower forms may exist. The periodic cell is 11.07 by 11.07 Å at 90°, with about 10 Å of vacuum along z. For this record each method relaxed all but the 32 held atoms again, in that same cell, by our quasi-Newton optimiser on VASP's forces, to 0.015 eV/Å unless a doubt says otherwise.", "dft": "Plane-wave PAW DFT in VASP 6.6.1, with a cutoff of 520 eV, a 2×2 mesh of k-points shifted from Γ by 0.5 and 0.5 of a step, Gaussian smearing of 0.01 eV, a dipole correction, and no spin unless a note says so. The slab's Ge has no semicore shells, but for some or all of the atoms that move. A value is r²SCAN+rVV10's unless it names another method.", "vibrations": "Each method's force constants are from central differences of its forces, at ±0.03 Å, or ±0.015 Å for an H on C, N, O, F or another H. Only the atoms whose positions are listed move: the added and the reacting groups, some other groups whose bond to H the step stretches, shortens or turns, and some of the atoms that hold them. The others are held in place, and atoms that a translation of the slab relates share their constants.", "bands": "A band gathers nearby modes with one assignment, and gives their summed intensity and their mean wavenumber, weighted by the intensities of r²SCAN+rVV10's modes. Another method's modes, and those with every moving H replaced by D, are matched by overlap, and left out where that is poor. Modes under 300 cm⁻¹ aren't given, nor the slab's own, nor most that are dark because like groups move out of phase. A band's coupling is the kinetic energy that the held neighbours would have as free masses, as a share of its own. It's stated from 4%, where the band is less sure, and the band is left out from 8%, or from 30% for a ligand's own motion. Some that are given still lie among the slab's own phonons, and would mix with them.", "assignments": "Our code makes the assignments, by each bond's share of the potential energy and the bends' kinetic energies. Shares are rough for bends, and for bonds in a ring or a bridge, so a name with a share under half is unsure too. “On” lists a group's bonded neighbours, and a dash says nothing of a bond's order. Symmetric and antisymmetric compare a bridge's bonds to like atoms, and otherwise the like bonds of the atom that is named first. A force constant is the Cartesian one between the bond's two atoms, along the bond, and not a valence one.", "intensities": "An intensity is the usual double-harmonic one, per mole of cells, for only the named directions of the field. The normal one is from the slope of the whole cell's dipole, so it includes the slab's screening, and is that for a field in the vacuum. That slope is found from the forces in fields of ±0.1 V/Å. The in-plane one sums both directions, from PBEsol's Born charges by perturbation theory, with no dipole correction. These are rough on so few k-points, and what their sum misses zero by is taken off the slab's own heavy atoms. ", "anharmonicity": "“With anharmonicity” is an estimate for stretches of H, which takes each bond as a Morse oscillator whose exponent is from DFT's forces at ±0.06 Å, with one exponent for all of a carbon's H. It's rough for hydrogen-bonded groups."}, "known_errors": ["Against 31 measured bands of groups on semiconductors, r²SCAN+rVV10's wavenumbers (with anharmonicity for stretches of H, and otherwise harmonic) are a median 0.6% off, or 12 cm⁻¹, with 12 too high. 30 are within 6%, and the worst is 7% off. Of 23 differences of 20 cm⁻¹ or more between like bands, 23 have the right sign, and their median error is 30%. That passed our marks, which were a median of 2.5%, nine in ten within 6%, four signs in five, and differences to 50%.", "Intensities weren't checked on surfaces. In 21 measured bands of 8 small gases, r²SCAN+rVV10's are a median 18% off, and lie between 0.7 and 1.6 times the measured ones, which are themselves unsure by 10 to 20%.", "On 10 structures, letting one more shell of atoms move moved the bands above 1200 cm⁻¹ by a median of under 0.1% (at most 0.9%), and moved or split the lower ones by a median 0.7% (at most 7.4%). The former's intensities of over 10 km/mol changed by a median of under 1% (at most 87%).", "On 10 structures, a cutoff of 800 eV with finer grids (or on a metal a finer k-mesh and semicore shells) moved the bands above 1200 cm⁻¹ by a median 0.4% (at most 0.9%), and moved or split the lower ones by a median 0.2% (at most 2.1%). The former's intensities of over 10 km/mol changed by a median 3% (at most 25%).", "Wavenumbers are unscaled, and are for this one structure at rest, with its periodic images moving in phase. Overtones, Fermi resonances, line widths, temperature, other conformers and sites, and coupling to groups that are held are all left out."], "before_the_step": {"moving_atoms": "GeSiH₂", "modes_given": "6 of 12", "bands": [{"assignment": "Si–H stretch of SiH on three Ge", "at": "Si53", "modes": 1, "harmonic_per_cm": {"r²SCAN+rVV10": 2160, "rev-vdW-DF2": 2081, "PBEsol": 2095}, "with_anharmonicity_per_cm": 2078, "harmonic_with_D_per_cm": 1554, "bond_Å": {"r²SCAN+rVV10": 1.492, "rev-vdW-DF2": 1.505, "PBEsol": 1.506}, "force_constant_eV_per_Å2": 16.3}, {"assignment": "Ge–H stretch of GeH on Ge and two Si", "at": "Ge56", "modes": 1, "harmonic_per_cm": {"r²SCAN+rVV10": 2066, "rev-vdW-DF2": 1976, "PBEsol": 2008}, "with_anharmonicity_per_cm": 1985, "harmonic_with_D_per_cm": 1470, "bond_Å": {"r²SCAN+rVV10": 1.54, "rev-vdW-DF2": 1.554, "PBEsol": 1.547}, "force_constant_eV_per_Å2": 15.1}, {"assignment": "bend of SiH on three Ge", "at": "Si53", "modes": 2, "harmonic_per_cm": {"r²SCAN+rVV10": 607, "rev-vdW-DF2": 574, "PBEsol": 573}, "harmonic_with_D_per_cm": 451, "normal_intensity_km_per_mol": {"r²SCAN+rVV10": 0.3, "rev-vdW-DF2": 0.3, "PBEsol": 0.2}}, {"assignment": "bend of GeH on Ge and two Si", "at": "Ge56", "modes": 2, "harmonic_per_cm": {"r²SCAN+rVV10": 561, "rev-vdW-DF2": 533, "PBEsol": 537}, "range_per_cm": [555, 567], "harmonic_with_D_per_cm": 400, "normal_intensity_km_per_mol": {"r²SCAN+rVV10": 0.3, "rev-vdW-DF2": 0.3, "PBEsol": 0.2}}], "agreement": "rev-vdW-DF2's wavenumbers lie a mean 4.6% below r²SCAN+rVV10's, and it agrees on the order of 2 of 2 pairs of bands 20 to 200 cm⁻¹ apart. PBEsol's wavenumbers lie a mean 3.9% below r²SCAN+rVV10's, and it agrees on the order of 2 of 2 pairs of bands 20 to 200 cm⁻¹ apart.", "positions_Å": "Si53 10.53 6.05 13.90; Ge56 14.32 2.17 13.90; H77 10.87 5.65 15.30; H80 13.89 2.51 15.34"}, "after_the_step": {"moving_atoms": "HfGeSiHCl₃", "modes_given": "7 of 21", "bands": [{"assignment": "Ge–H stretch of GeH on Ge and two Si", "at": "Ge56", "modes": 1, "harmonic_per_cm": {"r²SCAN+rVV10": 2086, "rev-vdW-DF2": 1998, "PBEsol": 2016}, "with_anharmonicity_per_cm": 2007, "harmonic_with_D_per_cm": 1485, "bond_Å": {"r²SCAN+rVV10": 1.537, "rev-vdW-DF2": 1.551, "PBEsol": 1.546}, "force_constant_eV_per_Å2": 15.3}, {"assignment": "bend of GeH on Ge and two Si", "at": "Ge56", "modes": 2, "harmonic_per_cm": {"r²SCAN+rVV10": 564, "rev-vdW-DF2": 534, "PBEsol": 536}, "range_per_cm": [562, 568], "harmonic_with_D_per_cm": 402, "normal_intensity_km_per_mol": {"r²SCAN+rVV10": 0.4, "rev-vdW-DF2": 0.5, "PBEsol": 0.4}}, {"assignment": "antisymmetric Hf–Cl stretch of Cl on Hf", "at": "Cl83 Cl84 Cl85", "modes": 2, "harmonic_per_cm": {"r²SCAN+rVV10": 395, "rev-vdW-DF2": 384, "PBEsol": 392}, "harmonic_with_D_per_cm": 395, "bond_Å": {"r²SCAN+rVV10": 2.304, "rev-vdW-DF2": 2.314, "PBEsol": 2.298}, "force_constant_eV_per_Å2": 16.0}, {"assignment": "Hf–Si stretch of Si on three Ge and Hf", "at": "Si53", "share_percent": 46, "mixed_with": "motion of the slab's own bonds (39%)", "coupling_percent": 6, "modes": 1, "harmonic_per_cm": {"r²SCAN+rVV10": 389, "rev-vdW-DF2": 375, "PBEsol": 378}, "harmonic_with_D_per_cm": 389, "bond_Å": {"r²SCAN+rVV10": 2.638, "rev-vdW-DF2": 2.642, "PBEsol": 2.637}, "force_constant_eV_per_Å2": 7.6}, {"assignment": "symmetric Hf–Cl stretch of Cl on Hf", "at": "Cl83 Cl84 Cl85", "modes": 1, "harmonic_per_cm": {"r²SCAN+rVV10": 379, "rev-vdW-DF2": 367, "PBEsol": 374}, "harmonic_with_D_per_cm": 379, "in_plane_intensity_km_per_mol": {"PBEsol": 1.4}, "bond_Å": {"r²SCAN+rVV10": 2.306, "rev-vdW-DF2": 2.316, "PBEsol": 2.3}, "force_constant_eV_per_Å2": 15.9}], "agreement": "rev-vdW-DF2's wavenumbers lie a mean 3.8% below r²SCAN+rVV10's, and it agrees on the order of 3 of 3 pairs of bands 20 to 200 cm⁻¹ apart. PBEsol's wavenumbers lie a mean 2.6% below r²SCAN+rVV10's, and it agrees on the order of 3 of 3 pairs of bands 20 to 200 cm⁻¹ apart.", "positions_Å": "Si53 10.53 6.04 13.93; Ge56 14.32 2.15 13.91; H80 13.89 2.46 15.35; Hf81 11.07 6.02 16.51; Cl83 9.37 4.84 17.51; Cl84 13.14 5.03 16.74; Cl85 11.11 8.25 17.11"}, "difference_spectrum": {"about": "r²SCAN+rVV10's harmonic spectrum of the moving groups alone, after the step less before, for a field along the normal, with Gaussian lines 20 cm⁻¹ wide at half height. These are its largest peaks above 950 cm⁻¹ that come from the bands given, each as the km/mol of one line of the same height. A band that only shifts makes a loss beside a gain, though one of the two can be too low or too weak to be listed. Gases aren't included. Nor are any groups that were held, whose intensities can change by as much or more, as an adsorbate screens or turns them.", "peaks": [{"per_cm": 2160, "mostly": "Si–H stretch of SiH on three Ge"}, {"per_cm": 2088, "mostly": "Ge–H stretch of GeH on Ge and two Si"}, {"per_cm": 2065, "mostly": "Ge–H stretch of GeH on Ge and two Si"}], "held_groups": "By PBEsol's forces in fields of ±0.1 V/Å, and with each bond as a local mode, the held bonds' stretches' summed normal intensity goes from 76 to 40 km/mol for 3 Ge–H and from 39 to 21 km/mol for 3 Si–H."}, "run_times": ["r²SCAN+rVV10 relaxation in VASP, after a rough warm-up in PBEsol, 2 runs (80 to 83 atoms): 624 to 680 s each on 32 vCPUs (AMD EPYC).", "r²SCAN+rVV10 force constants and dipole derivatives by finite differences in VASP, after a rough warm-up in PBEsol, 4 runs (80 to 83 atoms): 2,169 to 5,766 s each on 32 vCPUs (AMD EPYC).", "r²SCAN+rVV10 forces in two fields along the normal in VASP, after a rough warm-up in PBEsol, 2 runs (80 to 83 atoms): 609 to 1,494 s each on 32 vCPUs (AMD EPYC).", "rev-vdW-DF2 relaxation in VASP, after a rough warm-up in PBEsol, 2 runs (80 to 83 atoms): 903 to 1,060 s each on 16 vCPUs (AMD EPYC).", "rev-vdW-DF2 force constants and dipole derivatives by finite differences in VASP, after a rough warm-up in PBEsol, 3 runs (80 to 83 atoms): 1,968 to 11,260 s each on 16 vCPUs (AMD EPYC).", "rev-vdW-DF2 forces in two fields along the normal in VASP, after a rough warm-up in PBEsol, 2 runs (80 to 83 atoms): 639 to 814 s each on 16 vCPUs (AMD EPYC, Intel Xeon).", "PBEsol relaxation in VASP, after a rough warm-up in PBEsol, 2 runs (80 to 83 atoms): 264 to 646 s each on 16 vCPUs (AMD EPYC).", "PBEsol force constants and dipole derivatives by finite differences in VASP, after a rough warm-up in PBEsol, 3 runs (80 to 83 atoms): 964 to 14,811 s each on 16 vCPUs (AMD EPYC).", "PBEsol Born charges by perturbation theory in VASP, after a rough warm-up in PBEsol, 2 runs (80 to 83 atoms): 1,369 to 2,236 s each on 16 vCPUs (AMD EPYC).", "PBEsol forces in two fields along the normal in VASP, after a rough warm-up in PBEsol, 2 runs (80 to 83 atoms): 261 to 572 s each on 16 vCPUs (AMD EPYC)."]}